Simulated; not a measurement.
{"material": "amorphous SiO₂/largely crystalline HfO₂ with an oxide layer of 50% Be and 50% V", "family": "dipole layers between amorphous silica and largely crystalline hafnia", "design": {"dopant": "V", "codopant": "Be", "share": 50}, "added_cations_1e14_per_cm2": {"Be": 3.63, "V": 3.63}, "method": "Learned potentials made this structure. NEP89 quenched the two films, and PET-MAD relaxed them, and then, with every mass set to 25 u, melted the middle of the stack at 5000 K, held it at 3200 K for 4.5 ps, cooled it to 1400 K in 9 ps and then to 100 K, and relaxed it. r²SCAN at 500 eV (PAW, Γ point, dipole correction) then relaxed it for up to 12 steps, towards 0.12 eV/Å. Atoms tagged 0 stayed where the potentials put them, and those tagged 2 moved as one body. The undoped stacks' and crystalline oxides' values were calculated beforehand in the DFT code, with the same PAW files. A threshold shift is the vacuum step of a blank, which is the same stack with a layer of HfO₂, less this stack's.", "check_against_measurements": "This method missed its check: for six elements, differences between mean shifts were 0.32 V off, where 0.25 was allowed and predicting no change gives 0.44. That supports a large change's direction, and not its size. The other quantities are unchecked. No measured shift was compared for Be. No measured shift was compared for V.", "limits": "There is no silicon channel, gate metal or fixed charge, and the layer was put at the interface by hand. The potentials have no explicit long-range electrostatics. PET-MAD's energies favour large dipoles more than r²SCAN's do, so it probably exaggerates differences between layers. The slab's free faces can set its gap. The melt's height is fixed by an assumed volume for each oxide, which the added thickness mostly repeats.", "note": "This is one small glass. Its step scatters from glass to glass by 0.6 to 1.2 V, depending on the layer, so only the mean of many is a prediction. A state's shares are as the DFT code divides it among the atoms, and another division would give other shares.", "zero_of_the_shifts": "The blank only adds HfO₂ to HfO₂, which should shift nothing, yet its vacuum step lies 0.26 ± 0.05 V from that of the stack with no layer, for an unknown cause. So the zero of these shifts is unsure by about that much, and those from the blank were mostly more negative than the measured ones.", "threshold_shift_of_all_cells_V": {"mean": 0.004, "standard_error": 0.084, "cells": 123, "mean_from_the_stack_with_no_layer": 0.261}, "r2SCAN": {"vacuum_step_hafnia_less_silica_eV": -0.773, "slab_gap_eV": 2.488, "highest_filled_state_shares": {"O": 0.95, "Si": 0.0, "Hf": 0.05, "V": 0.0, "Be": 0.0}, "lowest_empty_state_shares": {"O": 0.29, "Si": 0.01, "Hf": 0.02, "V": 0.68, "Be": 0.0}, "threshold_shift_V": -0.72, "largest_force_left_eV_per_angstrom": 0.11, "dopants": {"Be": {"effective_coordination_number": 2.91, "oxygen_bond_angstrom": 1.56, "share_of_its_oxygens_on_Si": 0.25, "share_of_its_oxygens_on_Hf": 0.75}, "V": {"effective_coordination_number": 3.82, "oxygen_bond_angstrom": 1.706, "share_of_its_oxygens_on_Si": 0.19, "share_of_its_oxygens_on_Hf": 0.88}}, "Si_O_Si_bridges": 44, "oxygens_on_one_Si": 8, "O_O_bonds": 0}, "HSE06_on_that_structure": {"vacuum_step_hafnia_less_silica_eV": -0.818, "slab_gap_eV": 3.664}, "structure_from_the_learned_potentials": {"cell_angstrom": [10.5, 10.5, 29.0], "elements": "O Si Si O O Si Si O O Si O O Si O O O O O Si O O O O O O O O O Si O O Si O O O Si Si O O O Si O O O Si O O Si O O Si Si Si O Si O O O O Si O O Si Si Si O Si Si O O O O Hf Hf O Hf Hf O O O Hf Hf O O O O O O O O O O Hf O O O Hf Hf Hf O O O O O O Hf O Hf O O O O O O O O O Hf Hf Hf O O O Hf O O O Hf O O Hf Hf Hf O O Hf O O Hf O O Hf O Hf O O O O V O Be O O O O Be O O O V Be V Be O O V", "tags": "1000101111101001001100001010101011101111000010000101110001101010001001101211121122121222121222211212211122211212112222212111111212112122221111221111111111111111111111", "positions_angstrom": [[10.214, 10.465, 10.165], [2.773, 7.508, 6.194], [5.548, 6.995, 6.998], [3.584, 1.217, 7.94], [2.637, 1.163, 10.508], [3.217, 6.475, 8.705], [9.72, 5.463, 10.732], [1.022, 0.141, 12.4], [4.673, 10.207, 9.853], [4.885, 9.472, 11.302], [8.372, 2.463, 9.306], [2.497, 7.604, 7.794], [2.535, 0.649, 12.058], [8.548, 8.969, 6.036], [0.393, 4.509, 6.773], [10.182, 8.393, 12.058], [6.854, 7.806, 7.51], [10.115, 5.268, 9.136], [3.939, 1.136, 9.515], [3.951, 4.312, 14.903], [9.142, 8.653, 8.607], [6.147, 5.694, 6.237], [2.276, 0.732, 5.807], [8.913, 0.657, 7.574], [0.626, 5.978, 11.362], [10.33, 0.14, 5.429], [3.605, 9.909, 12.207], [8.212, 4.478, 7.48], [10.199, 10.026, 11.739], [4.796, 1.503, 5.657], [9.344, 3.953, 11.264], [2.027, 4.667, 6.727], [2.962, 6.824, 10.277], [8.059, 7.808, 13.764], [4.867, 2.396, 9.986], [0.05, 9.358, 9.027], [5.455, 3.88, 9.7], [2.877, 1.771, 13.139], [6.199, 10.086, 12.035], [2.12, 7.716, 12.556], [6.69, 4.342, 6.938], [7.545, 0.778, 5.313], [4.416, 7.71, 6.042], [2.776, 3.269, 6.317], [7.449, 0.436, 11.494], [5.593, 3.934, 8.08], [2.401, 5.958, 5.759], [9.656, 5.201, 7.589], [9.346, 6.672, 6.978], [7.468, 2.035, 11.753], [8.824, 0.057, 6.042], [8.601, 0.443, 16.917], [1.051, 7.533, 11.389], [0.965, 8.312, 9.933], [1.202, 10.078, 6.134], [2.55, 5.073, 8.215], [4.798, 6.534, 8.359], [8.61, 6.488, 11.275], [4.575, 5.056, 10.342], [6.364, 1.635, 6.07], [6.857, 4.178, 10.434], [6.475, 1.238, 7.652], [8.056, 3.155, 10.741], [3.366, 1.736, 6.424], [7.773, 1.135, 8.636], [0.888, 9.844, 7.725], [4.284, 6.428, 11.175], [8.456, 7.984, 7.302], [6.737, 3.186, 5.825], [8.766, 10.455, 12.314], [7.46, 0.154, 9.884], [1.851, 8.677, 5.541], [4.505, 8.902, 19.497], [4.583, 2.19, 23.261], [9.904, 8.29, 15.823], [7.955, 8.785, 19.521], [0.835, 3.169, 19.622], [2.832, 1.042, 23.685], [8.29, 1.719, 17.77], [9.82, 2.053, 19.898], [2.83, 10.108, 22.158], [6.335, 10.106, 22.156], [1.353, 9.176, 17.599], [4.583, 3.443, 21.679], [1.992, 9.06, 15.006], [6.335, 8.733, 23.626], [9.833, 8.732, 23.637], [8.094, 8.695, 21.674], [4.27, 5.821, 12.657], [2.83, 6.294, 23.686], [0.782, 6.744, 18.908], [4.583, 0.718, 21.87], [9.83, 4.852, 22.162], [8.082, 5.971, 21.866], [6.334, 1.041, 23.684], [8.166, 9.487, 17.557], [8.032, 2.972, 19.378], [4.582, 7.441, 23.258], [4.633, 3.385, 19.502], [1.074, 8.695, 21.674], [8.085, 3.445, 21.677], [2.697, 4.532, 19.933], [6.558, 4.69, 20.052], [6.119, 7.658, 19.191], [1.082, 0.722, 21.869], [2.829, 4.854, 22.164], [4.581, 5.968, 21.871], [1.218, 8.636, 19.614], [4.726, 5.08, 18.268], [6.334, 3.483, 23.632], [2.74, 9.952, 20.049], [8.085, 0.722, 21.866], [4.454, 10.185, 17.928], [9.906, 4.919, 15.514], [1.081, 3.443, 21.682], [2.828, 8.734, 23.626], [6.332, 6.293, 23.685], [8.085, 2.188, 23.26], [6.332, 4.855, 22.161], [3.548, 2.263, 14.904], [4.584, 8.693, 21.674], [3.636, 7.219, 14.828], [5.427, 1.608, 14.018], [6.69, 5.937, 18.502], [6.338, 9.904, 20.089], [3.848, 7.708, 17.634], [7.414, 6.748, 16.604], [8.084, 7.441, 23.257], [0.481, 3.422, 17.663], [9.828, 3.48, 23.636], [7.956, 4.924, 15.774], [7.557, 8.452, 15.51], [1.079, 7.442, 23.259], [2.995, 7.444, 19.942], [9.829, 6.289, 23.686], [9.833, 10.103, 22.16], [9.832, 1.038, 23.687], [1.08, 5.969, 21.87], [2.861, 6.084, 18.501], [5.658, 8.944, 15.475], [3.3, 2.19, 18.636], [3.881, 9.115, 16.237], [2.832, 3.483, 23.637], [1.082, 2.188, 23.264], [5.092, 7.85, 11.209], [7.625, 0.358, 15.557], [1.963, 5.445, 16.721], [7.803, 4.343, 17.671], [6.489, 1.82, 15.276], [8.548, 6.837, 19.164], [2.479, 7.932, 13.982], [7.496, 3.166, 14.937], [1.664, 3.107, 15.274], [3.219, 0.735, 16.139], [9.931, 4.664, 19.925], [3.71, 1.033, 17.672], [6.201, 5.664, 14.686], [6.222, 2.234, 19.494], [5.37, 2.274, 16.424], [0.59, 9.379, 16.1], [8.746, 7.498, 12.425], [0.879, 4.241, 16.231], [9.92, 6.104, 19.255], [10.144, 0.372, 16.31], [9.859, 9.472, 19.947], [4.563, 5.767, 14.361]]}, "structure_after_r2SCAN": {"cell_angstrom": [10.5, 10.5, 29.0], "elements": "O Si Si O O Si Si O O Si O O Si O O O O O Si O O O O O O O O O Si O O Si O O O Si Si O O O Si O O O Si O O Si O O Si Si Si O Si O O O O Si O O Si Si Si O Si Si O O O O Hf Hf O Hf Hf O O O Hf Hf O O O O O O O O O O Hf O O O Hf Hf Hf O O O O O O Hf O Hf O O O O O O O O O Hf Hf Hf O O O Hf O O O Hf O O Hf Hf Hf O O Hf O O Hf O O Hf O Hf O O O O V O Be O O O O Be O O O V Be V Be O O V", "tags": "1000101111101001001100001010101011101111000010000101110001101010001001101211121122121222121222211212211122211212112222212111111212112122221111221111111111111111111111", "positions_angstrom": [[10.242, 10.484, 10.149], [2.773, 7.508, 6.194], [5.548, 6.995, 6.998], [3.584, 1.217, 7.94], [2.611, 1.188, 10.489], [3.217, 6.475, 8.705], [9.729, 5.481, 10.726], [1.014, 0.232, 12.402], [4.648, 10.217, 9.877], [4.857, 9.505, 11.339], [8.374, 2.464, 9.305], [2.497, 7.604, 7.794], [2.53, 0.748, 12.063], [8.548, 8.969, 6.036], [0.393, 4.509, 6.773], [10.225, 8.434, 12.017], [6.854, 7.806, 7.51], [10.115, 5.268, 9.136], [3.925, 1.15, 9.519], [4.171, 4.58, 15.044], [9.142, 8.653, 8.607], [6.147, 5.694, 6.237], [2.276, 0.732, 5.807], [8.913, 0.657, 7.574], [0.629, 5.999, 11.37], [10.33, 0.14, 5.429], [3.604, 10.007, 12.253], [8.212, 4.478, 7.48], [10.223, 10.069, 11.726], [4.796, 1.503, 5.657], [9.332, 3.982, 11.27], [2.027, 4.667, 6.727], [2.924, 6.81, 10.263], [8.135, 7.914, 13.665], [4.851, 2.414, 9.99], [0.05, 9.358, 9.027], [5.447, 3.895, 9.701], [2.882, 1.91, 13.083], [6.199, 10.1, 12.038], [2.166, 7.798, 12.465], [6.69, 4.342, 6.938], [7.545, 0.778, 5.313], [4.416, 7.71, 6.042], [2.776, 3.269, 6.317], [7.45, 0.44, 11.486], [5.593, 3.934, 8.08], [2.401, 5.958, 5.759], [9.656, 5.201, 7.589], [9.346, 6.672, 6.978], [7.481, 2.037, 11.739], [8.824, 0.057, 6.042], [8.724, 0.78, 16.632], [1.075, 7.55, 11.344], [0.964, 8.294, 9.883], [1.202, 10.078, 6.134], [2.55, 5.073, 8.215], [4.798, 6.534, 8.359], [8.629, 6.534, 11.228], [4.593, 5.092, 10.344], [6.364, 1.635, 6.07], [6.855, 4.179, 10.427], [6.475, 1.238, 7.652], [8.058, 3.167, 10.735], [3.366, 1.736, 6.424], [7.773, 1.135, 8.636], [0.888, 9.844, 7.725], [4.22, 6.436, 11.195], [8.456, 7.984, 7.302], [6.737, 3.186, 5.825], [8.777, 10.463, 12.292], [7.463, 0.15, 9.879], [1.851, 8.677, 5.541], [4.639, 9.188, 19.225], [4.706, 2.462, 22.968], [10.026, 8.675, 15.543], [8.084, 9.063, 19.247], [1.04, 3.421, 19.322], [2.955, 1.313, 23.392], [8.377, 2.076, 17.436], [9.977, 2.354, 19.51], [2.953, 10.379, 21.865], [6.459, 10.378, 21.863], [1.489, 9.47, 17.324], [4.706, 3.714, 21.387], [2.143, 9.374, 14.767], [6.458, 9.005, 23.333], [9.956, 9.004, 23.345], [8.217, 8.966, 21.382], [4.067, 5.766, 12.641], [2.954, 6.566, 23.394], [0.898, 7.016, 18.64], [4.706, 0.99, 21.578], [9.954, 5.124, 21.869], [8.206, 6.242, 21.574], [6.457, 1.313, 23.392], [8.288, 9.819, 17.278], [8.183, 3.308, 19.076], [4.706, 7.712, 22.965], [4.755, 3.67, 19.226], [1.198, 8.966, 21.382], [8.208, 3.716, 21.385], [2.826, 4.85, 19.66], [6.665, 4.974, 19.769], [6.248, 7.941, 18.954], [1.205, 0.993, 21.576], [2.953, 5.125, 21.872], [4.705, 6.24, 21.579], [1.327, 8.91, 19.338], [4.826, 5.353, 17.984], [6.458, 3.754, 23.34], [2.846, 10.224, 19.763], [8.208, 0.993, 21.573], [4.518, 10.516, 17.701], [9.995, 5.328, 15.206], [1.205, 3.715, 21.389], [2.952, 9.005, 23.333], [6.456, 6.564, 23.392], [8.208, 2.46, 22.967], [6.456, 5.126, 21.869], [3.614, 2.566, 14.783], [4.707, 8.965, 21.382], [3.822, 7.54, 14.624], [5.469, 1.961, 13.844], [6.773, 6.228, 18.226], [6.466, 10.195, 19.794], [4.018, 8.005, 17.372], [7.401, 7.084, 16.348], [8.208, 7.712, 22.965], [0.69, 3.95, 17.407], [9.952, 3.752, 23.343], [8.05, 5.318, 15.466], [7.628, 8.797, 15.307], [1.202, 7.713, 22.966], [3.116, 7.726, 19.652], [9.953, 6.56, 23.394], [9.956, 10.374, 21.867], [9.956, 1.309, 23.394], [1.204, 6.241, 21.578], [2.965, 6.386, 18.22], [5.752, 9.363, 15.252], [3.267, 2.488, 18.483], [3.976, 9.445, 16.022], [2.956, 3.755, 23.344], [1.205, 2.459, 22.971], [5.009, 7.87, 11.283], [7.77, 0.685, 15.258], [2.068, 5.957, 16.345], [7.941, 4.703, 17.36], [6.579, 2.138, 15.082], [8.671, 7.125, 18.859], [2.628, 8.206, 13.817], [7.538, 3.522, 14.748], [1.791, 3.576, 14.989], [3.183, 1.085, 16.002], [10.039, 4.938, 19.652], [3.653, 1.299, 17.538], [6.288, 5.984, 14.329], [6.354, 2.557, 19.178], [5.48, 2.495, 16.275], [0.727, 9.736, 15.834], [8.808, 7.565, 12.35], [0.995, 4.72, 15.927], [10.028, 6.362, 18.968], [10.29, 0.726, 16.079], [9.982, 9.763, 19.664], [4.627, 5.99, 14.273]]}, "run_times": ["melt and quench of 2 cells with the learned potential PET-MAD, 64 runs (166 atoms): 1,975 to 5,824 s each on 4 vCPUs (AMD EPYC, Intel Xeon).", "r²SCAN relaxation, 127 runs (166 atoms): 112 to 1,187 s each on 16 vCPUs (AMD EPYC, Intel Xeon).", "HSE06 single point, 4 runs (166 atoms): 580 to 856 s each on 16 vCPUs (AMD EPYC, Intel Xeon)."]}